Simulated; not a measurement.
{"material": "amorphous Si₇₂Al₂₈ oxynitride with 37% N", "family": "silicate glasses and oxynitrides", "design": {"base": "Si", "second": "Al", "second_percent": 28, "third": null, "third_percent": 0, "fourth": null, "fourth_percent": 0, "nitrogen": 37}, "nominal_atomic_percent": {"Al": 10.9, "N": 22.6, "O": 38.48, "Si": 28.02}, "method": "One cell of this glass, which learned potentials quenched from the melt and DFT then relaxed. One cell's values scatter about the glass's. Springs kept the hot anions from pairing. So fast a quench leaves more disorder than a real glass has, and the composition may really crystallise or unmix. VASP then calculated the cells in r²SCAN+rVV10 at one k-point, without spin. A learned potential proposes how the ions follow a strain or a field, and directions in which it slides are pinned. That can leave one cell's modulus a fifth too high. The moduli are Voigt's averages, an upper bound. Neighbours are counted within 1.32 times the cation's usual distance to its three nearest anions, and their means are over the cations. The mean bond length averages each kind of bond's median. The formation energy is from the elements' crystals and molecules, with no correction. The electrons' responses are plain r²SCAN's. The spectrum is of independent electrons on a finer mesh, with the empty bands raised by HSE06's shift. Tauc's line is fitted where α is 30,000 to 200,000 per cm, and no gap is given where it ends well below the cells' lowest transitions. The index is at 633 nm, from ε∞ in a finite field, with that spectrum's dispersion.", "check_against_measurements": {"summary": "Against measurements on dense films and bulk glasses of oxides and oxynitrides, this method's mean error, and its root-mean-square error in a change, were: density 1% low and 5% (45 cases); Young's modulus 18% low and 21% (29 cases); index 1% high and 3% (34 cases); dielectric constant κ 3% low and 37% (76 cases); Tauc gap 13% low and 23% (31 cases, and 1 with no value). Over amorphous materials of all sorts, they were 1% high and 2% for 50 bond lengths, and 1% high and 13% for 53 coordination numbers. No formation energy or thermal conductivity was compared.", "properties": {"density": {"bar": "met", "least_change_taken_as_resolved": "12%"}, "Young's modulus": {"bar": "missed, with an error in a change of 21% (23% among films), against a bar of 11% and 64% for predicting no change", "least_change_taken_as_resolved": "26%"}, "refractive index": {"bar": "missed, with an error in a change of 4.1% among films, against a bar of 3.5% and 19% for predicting no change", "least_change_taken_as_resolved": "7%"}, "dielectric constant κ": {"bar": "missed, with an error in a change of 37% (45% among films), against a bar of 15% and 90% for predicting no change", "least_change_taken_as_resolved": "45%"}, "Tauc gap": {"bar": "missed, with an error in a change of 23%, against a bar of 9% and 39% for predicting no change", "least_change_taken_as_resolved": "26%"}, "mean bond length": {"bar": "missed, with an error in a change of 2.7% among films, against a bar of 2% and 22% for predicting no change", "least_change_taken_as_resolved": "4%"}, "mean coordination number": {"bar": "missed, with an error in a change of 13% (15% among films), against a bar of 10% and 69% for predicting no change", "least_change_taken_as_resolved": "17%"}}}, "atoms_in_the_cell": {"Al": 11, "N": 23, "O": 38, "Si": 28}, "density_g_per_cm3": 2.769, "youngs_modulus_gpa": 146.293, "mean_coordination": 3.974, "mean_bond_length_angstrom": 1.711, "formation_energy_ev_per_atom": -2.251, "static_dielectric_constant": 6.686, "refractive_index": 1.73, "tauc_gap_ev": 5.276, "bulk_modulus_gpa": 88.99, "shear_modulus_gpa": 59.662, "electronic_dielectric_constant": 2.937, "hse06_gap_between_levels_at_gamma_ev": 4.896, "failures": [], "structure_from_the_learned_potential": {"cubic_cell_side_angstrom": 10.664, "positions_angstrom": {"Al": [[5.894, 10.418, 8.146], [10.238, 6.042, 3.176], [4.287, 5.74, 8.419], [2.718, 5.134, 3.311], [8.105, 8.217, 3.596], [1.072, 6.301, 0.931], [9.115, 3.837, 4.743], [2.844, 2.063, 3.56], [7.022, 1.063, 5.758], [7.006, 6.829, 6.31], [7.752, 8.587, 9.58]], "N": [[7.522, 5.204, 0.642], [0.929, 3.181, 9.019], [5.299, 6.255, 6.979], [6.615, 1.894, 4.218], [10.195, 2.373, 4.861], [10.523, 10.513, 3.748], [2.103, 3.661, 4.108], [6.313, 4.262, 2.901], [9.313, 3.803, 7.564], [1.12, 9.467, 1.939], [3.093, 4.281, 8.328], [5.569, 3.312, 0.339], [0.604, 0.22, 6.437], [4.382, 9.693, 9.012], [2.801, 1.178, 8.0], [6.231, 0.74, 1.373], [7.273, 9.191, 7.917], [3.108, 0.82, 5.082], [4.436, 2.288, 2.702], [10.525, 4.95, 5.376], [0.594, 5.9, 8.112], [6.354, 8.734, 0.183], [8.566, 0.134, 5.791]], "O": [[6.926, 4.168, 8.701], [1.769, 5.085, 0.019], [8.355, 10.121, 10.619], [2.0, 10.301, 10.224], [7.049, 2.094, 7.138], [7.512, 3.986, 5.578], [5.557, 0.087, 6.324], [1.247, 7.735, 0.025], [3.922, 1.293, 10.467], [9.115, 2.002, 9.653], [5.311, 5.813, 9.838], [1.326, 6.08, 2.707], [10.248, 0.849, 0.996], [6.346, 6.266, 4.746], [9.681, 4.601, 10.038], [1.772, 8.384, 4.254], [7.701, 8.314, 5.375], [9.959, 7.808, 3.609], [8.921, 4.756, 3.202], [6.229, 1.018, 9.347], [3.639, 6.344, 4.492], [1.4, 8.79, 8.064], [3.597, 8.637, 0.792], [10.276, 10.443, 9.027], [7.662, 6.856, 2.669], [8.58, 6.24, 6.868], [9.983, 6.216, 1.302], [1.694, 1.483, 2.411], [8.735, 7.192, 9.813], [1.678, 2.686, 6.477], [4.012, 8.833, 5.475], [4.904, 4.089, 5.197], [3.832, 4.861, 2.031], [2.155, 7.034, 6.362], [7.751, 9.554, 2.561], [9.77, 8.751, 7.024], [3.005, 6.887, 8.82], [5.143, 10.426, 3.702]], "Si": [[3.243, 0.275, 9.397], [0.854, 3.484, 5.171], [6.244, 3.531, 4.439], [2.298, 2.834, 8.094], [9.56, 0.56, 10.241], [2.897, 7.719, 5.155], [8.313, 9.317, 6.571], [7.117, 9.962, 1.153], [4.993, 5.726, 5.418], [4.775, 8.851, 10.398], [9.925, 3.307, 9.095], [8.956, 5.879, 0.039], [5.659, 1.15, 2.965], [0.191, 9.761, 7.67], [1.975, 9.027, 0.564], [1.611, 4.81, 9.132], [7.497, 5.305, 2.346], [2.107, 1.004, 6.415], [9.956, 5.379, 7.019], [4.399, 10.383, 5.147], [10.079, 0.688, 5.187], [4.946, 3.711, 1.921], [0.512, 8.962, 3.445], [5.523, 1.624, 10.657], [1.731, 7.206, 7.912], [0.56, 0.417, 2.23], [6.327, 4.622, 10.187], [7.636, 3.536, 7.386]]}}, "structure_relaxed_by_dft": {"cubic_cell_side_angstrom": 10.648, "positions_angstrom": {"Al": [[5.871, 10.379, 8.137], [10.235, 6.02, 3.216], [4.283, 5.734, 8.411], [2.726, 5.138, 3.298], [8.085, 8.211, 3.586], [1.06, 6.283, 0.944], [9.098, 3.832, 4.738], [2.843, 2.064, 3.543], [7.006, 1.066, 5.759], [6.989, 6.83, 6.3], [7.749, 8.567, 9.568]], "N": [[7.514, 5.191, 0.643], [0.93, 3.181, 9.001], [5.28, 6.259, 6.967], [6.615, 1.889, 4.209], [10.193, 2.379, 4.862], [10.497, 10.496, 3.744], [2.115, 3.666, 4.097], [6.307, 4.241, 2.886], [9.3, 3.809, 7.547], [1.118, 9.442, 1.949], [3.104, 4.272, 8.333], [5.558, 3.312, 0.321], [0.605, 0.227, 6.423], [4.363, 9.646, 8.997], [2.804, 1.168, 7.987], [6.23, 0.742, 1.357], [7.257, 9.157, 7.902], [3.11, 0.828, 5.064], [4.436, 2.278, 2.685], [10.516, 4.963, 5.352], [0.599, 5.9, 8.104], [6.337, 8.712, 0.176], [8.554, 0.142, 5.799]], "O": [[6.914, 4.188, 8.679], [1.77, 5.067, 0.039], [8.337, 10.1, 10.592], [1.989, 10.281, 10.221], [7.018, 2.111, 7.124], [7.505, 3.983, 5.573], [5.543, 0.084, 6.318], [1.208, 7.715, 0.018], [3.916, 1.282, 10.448], [9.092, 2.005, 9.636], [5.305, 5.833, 9.831], [1.329, 6.08, 2.717], [10.228, 0.837, 0.989], [6.338, 6.258, 4.728], [9.674, 4.602, 10.022], [1.746, 8.36, 4.275], [7.686, 8.306, 5.36], [9.926, 7.788, 3.621], [8.895, 4.766, 3.216], [6.218, 1.004, 9.315], [3.635, 6.341, 4.476], [1.421, 8.793, 8.038], [3.576, 8.593, 0.793], [10.252, 10.426, 9.002], [7.625, 6.869, 2.646], [8.565, 6.24, 6.845], [9.966, 6.192, 1.329], [1.682, 1.482, 2.41], [8.745, 7.188, 9.81], [1.685, 2.689, 6.466], [3.999, 8.828, 5.471], [4.897, 4.084, 5.192], [3.841, 4.87, 2.023], [2.189, 7.004, 6.375], [7.749, 9.553, 2.552], [9.766, 8.733, 6.995], [2.999, 6.87, 8.837], [5.146, 10.404, 3.687]], "Si": [[3.238, 0.255, 9.386], [0.866, 3.494, 5.154], [6.235, 3.522, 4.427], [2.306, 2.827, 8.088], [9.535, 0.558, 10.218], [2.894, 7.706, 5.155], [8.3, 9.3, 6.563], [7.098, 9.938, 1.143], [4.985, 5.723, 5.41], [4.754, 8.766, 10.366], [9.91, 3.307, 9.08], [8.946, 5.872, 0.054], [5.667, 1.147, 2.951], [0.196, 9.753, 7.648], [1.958, 8.999, 0.564], [1.62, 4.808, 9.129], [7.474, 5.31, 2.35], [2.11, 1.0, 6.402], [9.946, 5.385, 7.004], [4.396, 10.373, 5.13], [10.058, 0.693, 5.182], [4.94, 3.704, 1.907], [0.498, 8.942, 3.45], [5.517, 1.62, 10.629], [1.734, 7.203, 7.916], [0.552, 0.41, 2.229], [6.319, 4.629, 10.169], [7.625, 3.546, 7.368]]}}, "run_times": ["melt and quench on the learned potential PET-MAD-S 1.6 (with VASP's single points, to correct its pressure), 6 runs (100 to 103 atoms): 5,505 to 6,876 s each on 4 vCPUs (AMD EPYC).", "r²SCAN+rVV10 relaxation in VASP, 6 runs (100 to 103 atoms): 153 to 367 s each on 16 vCPUs (AMD EPYC, Intel Xeon).", "r²SCAN response to a field in VASP, 4 runs (100 to 103 atoms): 836 to 1,394 s each on 16 vCPUs (AMD EPYC, Intel Xeon).", "r²SCAN+rVV10 force constants in VASP, 4 runs (100 to 103 atoms): 413 to 559 s each on 16 vCPUs (AMD EPYC, Intel Xeon).", "r²SCAN+rVV10 elastic constants in VASP, 6 runs (100 to 103 atoms): 532 to 1,038 s each on 16 vCPUs (AMD EPYC, Intel Xeon).", "HSE06 levels in VASP, 4 runs (100 to 103 atoms): 114 to 431 s each on 16 vCPUs (AMD EPYC, Intel Xeon).", "r²SCAN optical spectrum in VASP, 4 runs (100 to 103 atoms): 295 to 747 s each on 16 vCPUs (AMD EPYC, Intel Xeon)."]}